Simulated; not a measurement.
{"formula": "Pt3In7", "space_group": "Im-3m", "property": "Seebeck coefficient against doping and temperature", "of": {"carriers": "holes"}, "method": {"name": "Boltzmann equation at a constant relaxation time, on HSE06's bands with spin–orbit coupling, as our own script fitted them to its levels and r²SCAN's", "program": "The DFT code and BoltzTraP2 26.3.1", "known_error": "In our tests on five undoped semimetals at 300 K, it had the wrong sign in two, and missed the measured coefficients by 8 to 79 μV/K, while it gave another, Fe₂VAl, a false gap of about 1 eV. In later tests with the DFT code on ScAs and WSi₂, whose bands overlap by over 1 eV, it had the right signs, and missed their small coefficients by up to 7 μV/K. Our only test on a doped crystal whose bands overlap by over 0.1 eV in r²SCAN was Cu₃SbSe₄, which is really a semiconductor, and there it missed measured coefficients by up to 370 μV/K."}, "notes": ["Each mass is that of one parabolic band with as many holes and the same conductivity or Seebeck coefficient. Those are of the holes alone, and count the undoped crystal's own among them.", "While one sign of carrier conducts, the coefficient depends on how the relaxation time changes with energy, and not on its length. The second set of values has scattering in proportion to the density of states, which in doped crystals missed measurements by more, nearly always falling short, and sometimes had the wrong sign. Among undoped semimetals it had the measured sign in CoSi, NbP, NbAs, TaAs and ScAs, but on r²SCAN's bands not in Fe₂VAl.", "Doping only moves the Fermi level in the static crystal's bands, which is crude at 10²¹ per cm³. Phonon drag and polarons are left out, and whether the crystal can be so doped or so heated isn't calculated."], "caution": "Some of these results are doubtful; see the notes after them.", "structure": {"cell": {"a": 9.506}, "sites": [["Pt", "12e", 0.3455, 0, 0], ["In", "12d", 0.25, 0, 0.5], ["In", "16f", 0.1626, 0.1626, 0.1626]], "relaxed_in": "r²SCAN", "starting_structure": "a measured one from the Crystallography Open Database"}, "values": {"net_doping_per_cm3": [1e+18, 1e+19, 1e+20, 1e+21], "seebeck_coefficient_microvolt_per_K": {"300 K": [1, 1, 0, -3], "600 K": [-3, -3, -3, -5], "900 K": [-3, -3, -3, -5]}, "seebeck_coefficient_with_scattering_by_density_of_states_microvolt_per_K": {"300 K": [-10, -10, -10, -14], "600 K": [-21, -21, -21, -26], "900 K": [-27, -27, -27, -34]}, "conductivity_over_relaxation_time_1e18_per_ohm_m_s": {"300 K": [450, 450, 450, 440], "600 K": [450, 450, 450, 440], "900 K": [450, 450, 450, 440]}, "undoped_seebeck_coefficient_microvolt_per_K": {"300 K": 1, "600 K": -3, "900 K": -3}, "undoped_seebeck_coefficient_with_scattering_by_density_of_states_microvolt_per_K": {"300 K": -10, "600 K": -21, "900 K": -27}, "undoped_conductivity_over_relaxation_time_1e18_per_ohm_m_s": {"300 K": 450, "600 K": 450, "900 K": 450}, "undoped_carriers_of_each_sign_per_cm3": {"300 K": 2.1e+21, "600 K": 2.1e+21, "900 K": 2.1e+21}, "fermi_level_below_the_valence_band_top_eV": {"300 K": [1.36, 1.36, 1.37, 1.46], "600 K": [1.36, 1.36, 1.37, 1.46], "900 K": [1.35, 1.35, 1.36, 1.45]}, "conductivity_mass_in_electron_masses": {"300 K": [0.31, 0.31, 0.31, 0.34], "600 K": [0.31, 0.31, 0.32, 0.34], "900 K": [0.32, 0.32, 0.32, 0.35]}, "seebeck_mass_in_electron_masses": {"300 K": [0.68, 0.68, 0.68, 0.73], "600 K": [0.66, 0.67, 0.67, 0.74], "900 K": [0.67, 0.67, 0.68, 0.74]}, "highest_power_factor_over_relaxation_time_1e10_W_per_m_K2_s": {"300 K": 0.012}, "doping_at_that_power_factor_per_cm3": {"300 K": 1e+17}, "seebeck_coefficient_at_that_power_factor_microvolt_per_K": {"300 K": 1}, "overlap_of_these_bands_eV": 1.98}, "ground_state": {"method": "r²SCAN", "program": "dft", "energy_above_hull_meV_per_atom": 14, "magnetic_order": "none"}, "notes_on_the_results": {"notes": ["The bands are r²SCAN's, corrected by a fit to HSE06's own levels at 45 k-points. Near the edges the fit misses a point that is left out of it by about 6 meV, on average.", "The bands have an overlap of 1.98 eV, against an overlap of 1.74 eV in r²SCAN with spin–orbit coupling. A narrow gap or an overlap can change much with the method, and these results with it. HSE06 was made self-consistent on a thin k-mesh, which can widen a narrow gap by about 0.05 eV.", "Within 0.3 eV of their top, the valence bands have maxima at Γ (one valley) and at Γ (one valley, 0.19 eV lower).", "BoltzTraP2 interpolated the bands from 515 k-points that symmetry leaves distinct, and misses further points in and around the overlap by about 6 meV.", "If the real crystal has a gap, even HSE06 may leave it too narrow or closed, since the structure was relaxed without one, which can move the bonds that set it.", "The undoped crystal's own electrons and holes change the coefficient by 10 μV/K or more up to 10²¹ per cm³ at 300 K, up to 10²¹ at 600 K and up to 10²¹ at 900 K, and the second set's often at heavier doping and lower temperature too. Those values, of which some even have their sign reversed, hang on the overlap, and on giving electrons and holes the same relaxation time.", "The undoped values hang on the overlap, and the coefficient above all on the assumption that electrons and holes have the same relaxation time. At 300 K the two sets disagree even in its sign, so the bands alone don't settle it.", "The highest power factor is sought among the dopings of 10¹⁷ to 10²¹ per cm³ that give the coefficient the carriers' own sign, and leave the Fermi level within 0.5 eV of the overlap. At 300 K it is still rising at one of those limits. At 600 and 900 K there is no such doping. At 300 K its coefficient is under 100 μV/K in size, so the carriers' own conduction of heat would leave a poor thermoelectric."]}, "run_times": {"this_property": ["r²SCAN+SOC single point with band energies, 15 runs (20 atoms, 5×5×5 k-mesh): from 21 s (bands at 3 k-points) to 86 s (bands at 52 k-points) on 16 vCPUs (AMD EPYC), summing to 15 min.", "Gaussian-process model of a hybrid's correction to the bands, 4 runs: 2 s each on 4 vCPUs (AMD EPYC), summing to 8 s.", "HSE06+SOC single point with band energies, 7 runs (20 atoms, 2×2×2 k-mesh, bands at 6 k-points, light settings): 79 s to 1.8 min each on 32 vCPUs, summing to 10 min.", "BoltzTraP2, band interpolation and Boltzmann transport (20 atoms, 21 bands, 515 irreducible k-points): 9 s on 4 vCPUs (AMD EPYC).", "BoltzTraP2, band interpolation and search for valleys (20 atoms, 21 bands, 515 irreducible k-points): 6 s on 4 vCPUs (AMD EPYC).", "Together these used 9.3 vCPU-hours."]}}